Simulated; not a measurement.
{"formula": "PaSnBr6", "space_group": "C2/m", "property": "magnetic ordering temperature, exchange couplings and magnons", "method": {"name": "r²SCAN+rVV10 fit to collinear orders' energies, with a classical Monte Carlo", "program": "The DFT code and UppASD 6.0.2", "known_error": "Our tests had too few crystals with such spins to give its error."}, "notes": ["These values belong to the calculated collinear order, which may well not be the real one, and another order would have others.", "The couplings are from the energies of collinear orders, with the relaxed crystal held. 16 runs were made, in cells of up to 32 atoms. The k-meshes have 9 to 24 points.", "The Curie–Weiss temperature is much rougher than an ordering temperature, and can have the wrong sign where couplings compete.", "With the same couplings, quantum spins S would have mean-field and Curie–Weiss temperatures (S + 1)/S times as large as these classical ones.", "The remaining notes are on the crystal's structure and ground state.", "Few compounds of Pa have been made, so a missing competing phase is likelier than usual.", "A partly filled 5f shell has several states in r²SCAN, and a calculation can end in one that is up to 0.1 eV per atom above the lowest, with another gap and another ranking of the magnetic orders.", "r²SCAN puts the filled 5f levels of protactinium too high and the empty ones too low, so the real gap may be much wider than r²SCAN's, as it was by 1.5 to 2 eV in our tests of three dioxides.", "With spin–orbit coupling a gap in r²SCAN+rVV10 is usually too narrow, so it needn't be nearer the real one than the gap without.", "r²SCAN+rVV10 can choose the wrong magnetic order, or give one to a crystal that really has none."], "caution": "Some of these results are doubtful; see the notes after them.", "values": {"neel_temperature_K": null}, "structure": {"cell": {"a": 7.171, "b": 11.615, "c": 7.13, "beta": 106.69}, "sites": [["Pa", "2a", 0, 0, 0], ["Sn", "2d", 0, 0.5, 0.5], ["Br", "4i", 0.2537, 0, 0.7684], ["Br", "8j", 0.2319, 0.1668, 0.2456]], "relaxed_in": "r²SCAN+rVV10", "starting_structure": "a calculated one from the Alexandria database"}, "ground_state": {"method": "r²SCAN+rVV10", "program": "dft", "energy_above_hull_meV_per_atom": 30, "magnetic_order": "antiferromagnetic", "kind_of_order_is_decided_in_this_method": false}, "notes_on_the_results": {"notes": ["The fit is too poor for any of the figures below to be given as a value. Such a misfit comes from couplings of more than two spins, from orbitals that are filled differently in different orders, or from longer couplings than could be fitted.", "They are fitted to E = −Σ J e·e over pairs of unit vectors, so a positive J favours parallel spins. There are 5 couplings, out to 9.1 Å, which take in those of longer bonds. Of the couplings, 2 are too small to tell from none, and taken as none. The fit misses the energies by 0.04 meV per spin, where those energies span 0.58 meV per spin. The spins are Pa 1.0 μB, by the orders' net moments. Spin–orbit coupling is left out, and the functional describes the f moments of Pa badly, so what follows may be far from the truth.", "The chief couplings in meV, each with the first atom's number of such neighbours and how their spins lie: Pa–Pa +0.05 (4 at 6.83 Å, parallel), −0.19 (2 at 8.54 Å, opposed), −0.02 (4 at 9.10 Å, opposed).", "All of one atom's couplings add up to: Pa +0.64 meV. In such a sum each counts as positive where it favours this order. In the model, parallel spins lie 0.46 meV per spin above this order, with the structure held.", "In the model this order is stable against every small turn, so no spiral, canting or other order lies lower.", "In a classical Monte Carlo (UppASD) it orders at 1.7 K, against 2.5 K in mean field. The order's stiffness depends on distant couplings, which stand in for all longer ones, so the Monte Carlo's figure is rough. The Curie–Weiss temperature is −1.1 K for these classical spins.", "Magnons, by UppASD's linear spin-wave theory without anisotropy: their band is 1.7 meV wide, and long waves travel at 1.2 km/s in the fastest direction and 0.30 in the slowest. But the long waves depend too much on distant couplings for that to be given as a value.", "The remaining notes are on the crystal's structure and ground state.", "The ground state's moments on protactinium are the spins alone, without the orbital moments that spin–orbit coupling brings. The real moments on protactinium, and their order, may be quite different, or they may vanish.", "The magnetic order is undecided, since the lowest states are too close to rank with confidence.", "The gap depends on the order: in r²SCAN+rVV10 and on the same k-points, another state, with a net moment of 1.0 μB per formula unit, has a gap that is 0.13 eV narrower."]}, "run_times": {"this_property": ["r²SCAN+rVV10 single point, 16 runs (spin-polarised): from 8 s (16 atoms, 24 k-points) to 23 s (32 atoms, 9 k-points) on 16 vCPUs (Intel Xeon), summing to 4.0 min.", "UppASD, classical Heisenberg Monte Carlo temperature scan with the model's ground state and spin waves (2 spins and 10 couplings per cell, supercells of some thousands of spins): 13 s on 16 vCPUs (Intel Xeon).", "Together these used 68 vCPU-minutes."]}}